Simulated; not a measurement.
{"what": "The least recoil energy that knocks Si off a surface, as in sputtering and in the ion step of plasma atomic layer etching", "surface": "Si₀.₅Ge₀.₅(100)-(2×1), with one H on each dimer atom, then modified (added HCl: 6 in the cell, or 4.9 per nm²)", "kick": "It's given to the Si atom, and not to the ligands that hang on it, along the outward normal.", "series": "Other records change the material, its ending, the modifier, its coverage, the kicked atoms or the angle.", "method": "Born–Oppenheimer molecular dynamics in plane-wave PAW DFT, with r²SCAN in VASP, a cutoff of 400 eV and no dipole correction. It has a shifted 2×2 mesh, Gaussian smearing of 0.08 eV, whose free energy it follows, and the PAW files Cl, Ge, H and Si.", "search": "The kicked atoms are given one common velocity, and the rest start still, at 0 K. Velocity Verlet moves them on VASP's forces, with no thermostat and a time step that keeps each move under about 0.1 Å. As bonds stretch, the electrons are solved again from spin-polarised starts, and a lower state is taken. A trial near the threshold then goes back to about where that state became the lower. The energy that it still gains is added to the outward motion of the kicked atoms and their ligands. A trial ends once the leading atom has turned back, or has come clear, with whatever it carries, by 2.5 Å more than the covalent radii's sum and at least 4 Å, or by 0.8 Å less once it's over the whole slab and pulled by under 0.2 eV/Å. One that does neither in 1.6 ps or 700 steps, or that nears the slab's next image, counts as not leaving. One that is clear counts as leaving if it has energy to spare. That is its kinetic energy along the normal, less the binding that remains and the numerical drift of the total energy, of which a hot molecule, or one with atoms that weren't kicked, is charged only its rise's share. The binding comes from the slab and the fragment calculated apart, each neutral and as it stands. Kicks are tried until one that takes it off and one that doesn't lie within 6%. That assumes that a stronger kick never does less, which can fail where the atom runs into others or can take them with it.", "limits": "This is one site and one direction, and counts only the first flight. What leaves is taken to be neutral, and the electrons stay in their lowest state that was found. Their total spin is free to change, which a real flight may be too quick for, and would then cost more. There are no vibrations, which would spread the threshold, and no spin–orbit coupling, which would lower it for a heavy open-shell atom. It isn't the ion energy at which sputtering begins, since an ion passes on only part of its energy, and that has to be turned outwards.", "check_against_measurements": "Three thresholds in r²SCAN were checked against electron-beam damage. A threshold's largest part is the energy to free an atom, which was checked by 24 elements' cohesive energies, without zero-point or spin–orbit terms. In r²SCAN those are a mean of 0.36 eV (6%) off, and the differences between elements 0.51 eV (25%), of which 94% have the right sign. The three thresholds meet the marks that were set beforehand, and those differences miss theirs, of 20%. Neither check has a surface of this sort, so it's unchecked.", "slab": "Cl₆Ge₂₈H₃₀Si₂₈, over 122 Å². The slab was cut from the bulk crystal, with 7 atomic layers and an H-capped back. The lowest 2 layers and their H are held. Of the surface before its modification: The alloy is one random arrangement, with each layer half Ge and every dimer Si–Ge, whereas Ge gathers at a real face. The modified layer is the lowest, in r²SCAN+rVV10 in our DFT code, of those that learned potentials proposed after 13,200 trial structures. A plasma leaves a layer that is less ordered, and often thicker. Its lattice is r²SCAN+rVV10's, from our DFT code. Its free atoms were relaxed in r²SCAN in VASP, to a largest force of 0.04 eV/Å.", "threshold_in_r²SCAN": {"no_threshold": "The search was stopped unfinished, for want of computing time. A kick of 12.58 eV took the Si off, as SiCl₂. The threshold may be much lower."}, "the_kicked_atoms": {"about": "In r²SCAN, before the kick. Bonds are judged by distance, up to 1.25 times the covalent radii's sum, but none is counted between a compound's cations, and only one for an H on a non-metal. Bader's charges scatter by about 0.1 e between like atoms, and divide a bond between the host's own atoms unreliably.", "kicked_mass_Da": 28.1, "depth_of_the_Si_under_the_highest_atom_Å": 1.18, "bonds_to_the_rest_Å": {"Si–Ge": [2.38], "Si–Cl": [2.04, 2.04, 2.04]}, "in_the_way": "Going straight, a kicked Si would pass 1.67 Å from Cl 76. They're 2.04 Å apart at rest, and their covalent radii sum to 2.13. So it probably has to squeeze past, and the threshold may not be a measure of its bonds alone.", "Bader_charges_e": {"the_kicked_Si": 2.17, "mean_of_the_atoms_that_hold_it": {"Cl": -0.74, "Ge": -0.01}}, "the_slab's_gap_on_these_k_points_eV": 1.89}, "frozen_removal_energy": {"about": "The energy to take the kicked atoms far away with every atom frozen, theirs and the slab's, as single points on the r²SCAN structure. The slab and the free atoms are each neutral, and each the lowest that a few starting spins led to. The other methods start from r²SCAN's electronic states, and only rVV10 has long-range dispersion. Nothing relaxes, so it's more than a desorption energy.", "eV": {"r²SCAN": 12.39, "r²SCAN+rVV10": 12.52, "PBEsol": 12.45, "RPBE": 11.18, "HSE06": 12.65}, "the_methods": "agree that it costs energy", "spread_eV": 1.48, "spread_%_of_r²SCAN's": 11.9, "moments_in_r²SCAN_μB": {"free Si": 2, "the slab that is left": 1.94}}, "trials_in_r²SCAN": [{"kick_eV": 12.58, "outcome": "SiCl₂ leaves", "others_that_flew_clear_and_were_taken_out": ["Cl, with 0.17 eV along the normal"], "after_fs": 173, "steps_calculated": 144, "highest_rise_of_its_centre_with_any_ligands_still_near_it_Å": 3.1, "kinetic_energy_along_the_normal_eV": 1.1, "binding_that_remains_eV": 0.94, "spare_eV": 0.12, "gained_by_changes_of_spin_state_eV": 0.06, "drift_of_the_total_energy_%_of_the_kick": 1.2}, {"kick_eV": 14.0, "outcome": "SiCl₂ leaves", "after_fs": 152, "steps_calculated": 127, "highest_rise_of_its_centre_with_any_ligands_still_near_it_Å": 3.05, "kinetic_energy_along_the_normal_eV": 1.53, "binding_that_remains_eV": -0.05, "spare_eV": 1.55, "gained_by_changes_of_spin_state_eV": 0.05, "drift_of_the_total_energy_%_of_the_kick": 0.7}, {"kick_eV": 14.77, "outcome": "SiCl₂ leaves", "after_fs": 158, "steps_calculated": 130, "highest_rise_of_its_centre_with_any_ligands_still_near_it_Å": 3.29, "kinetic_energy_along_the_normal_eV": 1.62, "binding_that_remains_eV": 0.04, "spare_eV": 1.53, "gained_by_changes_of_spin_state_eV": 0.05, "drift_of_the_total_energy_%_of_the_kick": 1.0}, {"kick_eV": 15.58, "outcome": "Si leaves", "after_fs": 110, "steps_calculated": 100, "highest_rise_of_its_centre_with_any_ligands_still_near_it_Å": 5.69, "kinetic_energy_along_the_normal_eV": 1.03, "binding_that_remains_eV": 0.19, "spare_eV": 0.73, "gained_by_changes_of_spin_state_eV": 0.06, "drift_of_the_total_energy_%_of_the_kick": 0.7}, {"kick_eV": 17.65, "outcome": "Si leaves", "after_fs": 78, "steps_calculated": 75, "highest_rise_of_its_centre_with_any_ligands_still_near_it_Å": 5.51, "kinetic_energy_along_the_normal_eV": 3.46, "binding_that_remains_eV": 0.41, "spare_eV": 3.09, "gained_by_changes_of_spin_state_eV": 0.03, "drift_of_the_total_energy_%_of_the_kick": -0.2}], "the_slowest_flight_that_left": {"about": "In r²SCAN, after the kick of 12.58 eV. The rise, the kinetic energy and the pull are along the normal, for the centre of mass of the kicked atoms with any ligands that hung on them, less any that have broken away. Their moment is that within the PAW spheres, which hold only part of it.", "columns": ["fs", "rise_Å", "kinetic_energy_eV", "the_cell's_potential_energy_eV", "pull_back_eV_per_Å", "moment_μB"], "rows": [[26.86, 0.51, 2.42, 4.09, 0.68, 0.0], [54.88, 1.01, 2.02, 9.38, 0.7, 0.19], [71.97, 1.52, 1.52, 9.58, 0.93, 0.14], [102.44, 2.02, 1.29, 7.82, 0.1, 0.08], [133.96, 2.51, 1.23, 8.44, 0.15, 0.01], [167.05, 3.01, 1.12, 10.15, 0.21, 0.09]], "hardest_pull_eV_per_Å": 1.41, "at_a_rise_of_Å": 0.1, "as_SiCl₂_comes_clear": {"angle_from_the_normal_deg": 4, "kinetic_energy_of_its_sideways_motion_eV": 0.01, "kinetic_energy_of_its_rotation_and_vibration_eV": 0.88, "kinetic_energy_of_the_slab_eV": 0.79, "largest_move_of_an_atom_of_the_slab_Å": 2.58}}, "tests_of_the_method": {"The frozen removal energy in r²SCAN on a Γ-centred 3×3 mesh": {"eV": 12.39, "difference_eV": 0.0, "difference_%": 0.0}}, "structure": {"about": "In Å, with atoms counted from 0.", "cell": [[11.067, 0.0, 0.0], [0.0, 11.067, 0.0], [0.0, 0.0, 26.6]], "symbols": ["Si", "Si", "Ge", "Si", "Ge", "Si", "Ge", "Ge", "Ge", "Si", "Ge", "Si", "Si", "Si", "Ge", "Ge", "H", "H", "H", "H", "H", "H", "H", "H", "H", "H", "H", "H", "H", "H", "H", "H", "Si", "Ge", "Ge", "Si", "Ge", "Si", "Si", "Ge", "Si", "Ge", "Si", "Ge", "Si", "Ge", "Ge", "Si", "Ge", "Si", "Si", "Ge", "Si", "Ge", "Ge", "Si", "Ge", "Si", "Si", "Ge", "Ge", "Ge", "Si", "Si", "Si", "Ge", "Si", "Ge", "Si", "Ge", "Si", "Ge", "H", "H", "H", "H", "Cl", "H", "H", "H", "Cl", "H", "H", "H", "H", "Cl", "Cl", "H", "Cl", "H", "Cl", "H"], "positions": [[8.3, 5.533, 2.959], [0.0, 8.3, 2.959], [8.3, 0.0, 2.959], [0.0, 2.767, 2.959], [2.767, 5.533, 2.959], [5.533, 8.3, 2.959], [2.767, 0.0, 2.959], [5.533, 2.767, 2.959], [9.683, 4.15, 4.343], [1.383, 6.917, 4.343], [9.683, 9.683, 4.343], [1.383, 1.383, 4.343], [4.15, 4.15, 4.343], [6.917, 6.917, 4.343], [4.15, 9.683, 4.343], [6.917, 1.383, 4.343], [7.483, 4.721, 2.046], [9.133, 6.326, 2.044], [0.831, 9.102, 2.049], [10.237, 7.505, 2.044], [7.467, 10.225, 2.018], [9.121, 0.841, 2.006], [10.257, 1.954, 2.036], [0.807, 3.582, 2.037], [3.584, 6.371, 2.0], [1.93, 4.685, 2.029], [6.342, 9.119, 2.042], [4.724, 7.488, 2.036], [1.928, 10.234, 2.017], [3.598, 0.842, 2.015], [6.372, 3.599, 2.017], [4.704, 1.916, 2.021], [0.032, 5.539, 5.674], [2.717, 8.308, 5.779], [11.078, 0.031, 5.759], [2.748, 2.786, 5.67], [5.542, 5.517, 5.718], [8.285, 8.279, 5.682], [5.546, 11.053, 5.692], [8.301, 2.77, 5.821], [1.367, 4.159, 7.018], [4.149, 6.887, 7.173], [1.377, 9.743, 7.172], [4.137, 1.352, 7.029], [6.882, 4.174, 7.166], [9.679, 6.892, 7.046], [6.929, 9.679, 7.079], [9.748, 1.413, 7.179], [2.724, 5.425, 8.551], [5.549, 8.31, 8.479], [2.787, 11.083, 8.508], [5.498, 2.732, 8.519], [8.299, 5.524, 8.446], [11.076, 8.286, 8.488], [8.358, 11.072, 8.522], [0.117, 2.782, 8.451], [3.631, 3.568, 9.91], [6.93, 6.913, 9.755], [4.184, 9.692, 9.802], [6.897, 1.338, 9.946], [9.718, 4.119, 9.786], [1.403, 6.907, 9.939], [9.675, 9.613, 9.861], [1.863, 1.823, 9.766], [4.254, 4.237, 12.175], [8.011, 8.508, 11.148], [5.215, 0.193, 11.17], [8.157, 2.96, 11.22], [8.508, 8.031, 13.42], [2.843, 8.354, 11.237], [0.931, 12.721, 11.922], [-0.276, 5.738, 11.209], [6.032, 6.053, 10.563], [5.154, 5.399, 12.13], [0.042, 5.234, 12.615], [1.968, 9.244, 12.133], [7.375, 9.258, 14.598], [6.926, 9.61, 11.298], [7.202, 4.096, 11.625], [5.555, -0.245, 12.543], [8.06, 6.104, 13.934], [-1.388, 6.794, 11.381], [10.562, 10.392, 10.757], [-0.307, 11.922, 11.946], [0.585, 14.102, 12.315], [10.469, 8.4, 13.866], [2.635, 4.844, 13.272], [3.77, 7.521, 12.141], [5.214, 2.85, 13.348], [-2.27, 13.464, 12.5], [2.148, 11.961, 13.393], [4.137, 1.211, 11.284]], "held_atoms": [0, 1, 2, 3, 4, 5, 6, 7, 8, 9, 10, 11, 12, 13, 14, 15, 16, 17, 18, 19, 20, 21, 22, 23, 24, 25, 26, 27, 28, 29, 30, 31], "kicked_atoms": [68], "direction_of_the_kick": [0, 0, 1], "moves_of_over_0.2_Å_by_the_end_of_the_trial_at_12.58_eV": {"Ge 65": [0.49, -0.52, 0.19], "Si 66": [0.3, -0.28, 0.11], "Si 68": [1.49, -1.21, 3.83], "H 74": [0.04, 0.2, 0.09], "Cl 76": [-0.85, 0.93, 1.77], "H 77": [1.47, -1.5, 1.5], "H 78": [0.01, -0.03, 0.2], "H 79": [0.93, -0.82, -0.71], "Cl 80": [-1.0, -0.63, 2.75], "H 81": [-0.52, -0.4, 0.01], "H 82": [-0.09, 0.02, 0.18], "Cl 85": [0.51, 0.81, 2.87], "H 91": [0.62, -0.74, 1.13]}}, "run_times": ["r²SCAN relaxation in VASP (92 atoms): 562 s on 32 vCPUs (AMD EPYC).", "single point in VASP (r²SCAN), 9 runs (88 to 92 atoms): 88 to 4,536 s each on 32 vCPUs (AMD EPYC, Intel Xeon).", "single points of a free atom or molecule in VASP, in several spin states (r²SCAN), 4 runs (1 to 3 atoms): 33 to 97 s each on 16 vCPUs (AMD EPYC, Intel Xeon).", "a leg of a r²SCAN trajectory in VASP, 28 runs (92 atoms): 1,340 to 5,672 s each on 32 vCPUs (AMD EPYC, Intel Xeon).", "single points in VASP (r²SCAN, r²SCAN+rVV10, PBEsol, RPBE), 2 runs (91 to 92 atoms): 124 to 804 s each on 32 vCPUs (AMD EPYC).", "single points of a free atom or molecule in VASP, in several spin states (r²SCAN, r²SCAN+rVV10, PBEsol, RPBE) (1 atoms): 51 s on 16 vCPUs (AMD EPYC).", "r²SCAN single point in VASP, with Bader's charges by critic2 (92 atoms): 125 s on 32 vCPUs (AMD EPYC).", "single points in VASP (r²SCAN, HSE06), 2 runs (91 to 92 atoms): 1,290 to 3,273 s each on 32 vCPUs (AMD EPYC, Intel Xeon).", "single points of a free atom or molecule in VASP, in several spin states (r²SCAN, HSE06) (1 atoms): 46 s on 16 vCPUs (AMD EPYC)."]}